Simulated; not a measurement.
{"formula": "BaS", "space_group": "Pm-3m", "property": "surface energy and band edges", "of": {"face": "(2 1 1)", "termination": "half a plane of BaS, with BaS at 1.56 Å beneath it as cut"}, "method": {"name": "r²SCAN+rVV10 on a slab, with HSE06 for the band edges that are marked so", "program": "dft", "known_error": "In our tests on ten faces, ionisation energies were on average 0.4 eV off in HSE06 and 0.8 in r²SCAN, and up to 1.1 and 1.7 too low (MgO), and seven faces' affinities 0.3 and 0.4 eV off on average, and up to 0.9 and 1.2; the surface energy is untested."}, "notes": ["The cut leaves half of one plane on each side, and a face that ends in a whole plane can have very different values.", "The cut breaks 22.5 Ba–S (3.30 Å) bonds per nm², for the two new faces together.", "The slab is bare and stoichiometric. A learned potential (PET-OMat) chose its cut and starting positions, from which r²SCAN+rVV10 relaxed it, with its middle held. A reconstruction may have been missed.", "The remaining notes are on the crystal's structure and ground state.", "The gap in r²SCAN+rVV10 is typically 20 to 30% too narrow, by our tests."], "caution": "Some of these results are doubtful; see the notes after them.", "values": {"surface_energy_J_per_m2": 0.61, "ionisation_energy_eV": 4.15, "electron_affinity_eV": 2.29, "ionisation_energy_hse06_eV": 4.44, "electron_affinity_hse06_eV": 2.01, "gap_at_face_eV": 1.87, "tensile_surface_stress_averaged_over_directions_N_per_m": 2.1, "outer_atoms_move_out_from_slab_middle_A": {"S": 0.61, "Ba": 0.63}}, "measured": ["Measured on BaS (cubic, Fm-3m): electron affinity 0.84 eV (800 K).", "Measured on BaS (cubic, Fm-3m): ionisation energy 4.9 eV (298 K, photoelectric threshold)."], "structure": {"cell": {"a": 3.811}, "sites": [["Ba", "1a", 0, 0, 0], ["S", "1b", 0.5, 0.5, 0.5]], "relaxed_in": "r²SCAN+rVV10", "starting_structure": "a calculated one from the Materials Cloud three-dimensional crystals database, as copied in the data set Massive Atomic Diversity", "slab": {"atoms": 56, "thickness_A": 21.8, "surface_cell": {"a": 6.6, "b": 10.78, "gamma": 90.0}}}, "ground_state": {"method": "r²SCAN+rVV10", "program": "dft", "energy_above_hull_meV_per_atom": 158, "magnetic_order": "none"}, "notes_on_the_results": {"notes": ["Relaxing moves Ba atoms by up to 1.7 Å, so the values are of a face that has rearranged, and may no longer end as it was cut.", "Another cut of this face gives 0.63 J/m².", "The remaining notes are on the crystal's structure and ground state.", "The crystal lies 158 meV per atom above another structure of this formula, a measured one (COD 9008600) in space group Fm-3m."]}, "run_times": {"this_property": ["The learned potential PET-OMat, first guess at the structure, which DFT may not use (2 atoms): 7 s on 4 vCPUs (Intel Xeon).", "The learned potential PET-OMat, screening and relaxations of candidate slabs, 3 runs (at most 128 atoms): from 22 s (1 face) to 2.4 min (8 faces) on 16 vCPUs, summing to 3.1 min.", "r²SCAN+rVV10 relaxation in a fixed cell (20 atoms, 9 k-points, cell with vacuum, 6 steps): 4 s on one H100 GPU.", "r²SCAN+rVV10 relaxation in a fixed cell (40 atoms, 6 k-points, cell with vacuum, 7 steps): 30 s on 16 vCPUs (Intel Xeon).", "r²SCAN+rVV10 single point (20 atoms, 16 k-points, cell with vacuum): 6 s on 16 vCPUs (AMD EPYC).", "r²SCAN+rVV10 single point, 4 runs: from 4 s (2 atoms, 256 k-points) to 83 s (40 atoms, 8 k-points, cell with vacuum) on 4 vCPUs, summing to 98 s.", "r²SCAN+rVV10 relaxation in a fixed cell, 4 runs (cell with vacuum): from 9 s (16 atoms, 15 k-points, 2 steps) to 44 s (56 atoms, 6 k-points, 6 steps) on 16 vCPUs, summing to 93 s.", "r²SCAN+rVV10 relaxation in a fixed cell, 2 runs (cell with vacuum): 15 s (12 atoms, 15 k-points, 4 steps) and 28 s (16 atoms, 9 k-points, 6 steps) on 4 vCPUs (Intel Xeon).", "r²SCAN+rVV10 single point, 3 runs (cell with vacuum): from 13 s (40 atoms, 4 k-points) to 40 s (56 atoms, 8 k-points) on 16 vCPUs, summing to 78 s.", "r²SCAN+rVV10 single point, 7 runs: from 6 s (4 atoms, 112 k-points) to 33 s (24 atoms, 16 k-points, cell with vacuum) on 4 vCPUs (Intel Xeon), summing to 2.4 min.", "r²SCAN+rVV10 single point with band energies, 4 runs (cell with vacuum): from 16 s (16 atoms, 24 k-points, bands at 33 k-points) to 57 s (56 atoms, 8 k-points, bands at 14 k-points) on 16 vCPUs (AMD EPYC), summing to 2.0 min.", "r²SCAN+rVV10 single point with band energies, 2 runs (2 atoms, bands at 1 k-point): 4 s (256 k-points) and 5 s (128 k-points) on 4 vCPUs (Intel Xeon).", "HSE06 single point (2 atoms, 256 k-points): 4 s on 16 vCPUs (Intel Xeon).", "HSE06 single point, 3 runs (cell with vacuum): from 16 s (12 atoms, 12 k-points) to 63 s (40 atoms, 4 k-points) on 16 vCPUs (AMD EPYC), summing to 1.7 min.", "Together these used 3.1 vCPU-hours and 4 s of an H100.", "These runs were for 4 cuts of its faces together."]}}